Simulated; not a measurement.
{"material": "amorphous Ge₀.₉Zr₀.₁O₂ on monolayer WSe₂", "family": "amorphous insulators on monolayer channels", "design": {"channel": "WSe2", "host": "Ge", "guest": "Zr", "share": 0.1, "nitrogen": 0}, "what": "one cell of amorphous Ge₀.₉Zr₀.₁O₂", "formula": "Zr4Ge34O76", "method": "Quenched from the melt with the learned potential PET-MAD, which also gave the vibrations, and relaxed with its cell in r²SCAN (our DFT code). The gap with vibrations is from one snapshot, so its difference from the gap at rest is noisy. A gap is at Γ. It passes over one filled level for every 20 anions, and up to as many empty ones that are spread over fewer than ten atoms. The optical permittivity is from r²SCAN in VASP.", "check_against_measurements": {"summary": "This method failed its check, against 20 barriers for holes by photoemission on MoS₂ and WS₂ of one or more layers. A change of insulator was 1.31 eV off (root mean square), where 0.5 was allowed and predicting no change gives 1.28. The values were 1.0 eV off, and the worst, one each of TiO₂ and ZnO, 2.5 eV. Three changes of channel on silica were 0.95 eV off, against 0.57. Six conduction edges by internal photoemission were from 0.4 eV too low to 1.4 eV too high. These figures are from before hydrogen was tethered to the anions in the melt. The channel's gap, which the barrier for electrons subtracts, is unchecked, as are the density, the permittivity and the bonds.", "properties": {}}, "caveats": ["By our own rule, a cell is partly crystallised if its cations' strongest Bragg peak is over half a perfect crystal's. Glassy ones have 0.15 to 0.4 of it, and some lie between.", "The hybrid's gaps of these glasses can miss those of real films by about 2 eV either way. Silica's is 9.9 eV against a measured 8.9 (Afanas'ev and Stesmans, 2000)."], "quench_ps": 14.7, "partly_crystallised": false, "density_g_cm3": 3.695, "optical_permittivity_zz": 2.678, "gap_ev": {"r2scan": 3.578, "hse06": 4.724, "dielectric_dependent_pbe0": 6.744, "dielectric_dependent_pbe0_with_vibrations": 6.365}, "cations": {"Ge": {"anions_around": 4.088, "median_bond_angstrom": 1.75}, "Zr": {"anions_around": 6.0, "median_bond_angstrom": 2.156}}, "largest_force_left_ev_angstrom": 0.034, "structure_from_learned_potential": {"lattice_angstrom": [[12.247, 0.0, 0.0], [0.0, 12.247, 0.0], [0.0, 0.0, 12.247]], "sites_fractional": [["O", 0.8805, 0.0718, 0.8135], ["O", 0.6068, 0.3951, 0.0251], ["O", 0.0938, 0.9115, 0.2589], ["Ge", 0.0765, 0.6584, 0.9436], ["Ge", 0.4672, 0.3906, 0.9959], ["O", 0.9861, 0.3153, 0.8828], ["O", 0.8931, 0.4621, 0.0535], ["Ge", 0.519, 0.2123, 0.8135], ["Ge", 0.8315, 0.8185, 0.2723], ["O", 0.1214, 0.7152, 0.8206], ["Ge", 0.9218, 0.4434, 0.9176], ["O", 0.015, 0.1331, 0.3164], ["O", 0.2775, 0.2918, 0.6116], ["Ge", 0.5875, 0.8728, 0.3229], ["Ge", 0.1196, 0.2734, 0.9278], ["Ge", 0.0418, 0.3923, 0.5375], ["Zr", 0.8182, 0.2252, 0.8165], ["O", 0.8113, 0.4269, 0.8247], ["Ge", 0.7122, 0.4864, 0.7332], ["O", 0.5026, 0.2622, 0.68], ["O", 0.254, 0.8499, 0.12], ["O", 0.5108, 0.3362, 0.2837], ["Ge", 0.4131, 0.3397, 0.6089], ["Ge", 0.2343, 0.7116, 0.1415], ["O", 0.9658, 0.2405, 0.1522], ["O", 0.4703, 0.0776, 0.8065], ["O", 0.8695, 0.9528, 0.2854], ["Ge", 0.4299, 0.4453, 0.2376], ["O", 0.3122, 0.4948, 0.2987], ["Ge", 0.1179, 0.0291, 0.9898], ["O", 0.4905, 0.7721, 0.298], ["O", 0.7089, 0.7991, 0.3408], ["O", 0.4147, 0.5104, 0.9303], ["O", 0.5897, 0.1819, 0.0899], ["O", 0.0923, 0.8145, 0.4698], ["Zr", 0.1472, 0.4811, 0.3034], ["Ge", 0.798, 0.3297, 0.5376], ["O", 0.022, 0.5396, 0.887], ["O", 0.6997, 0.4158, 0.6159], ["O", 0.3614, 0.6524, 0.1428], ["O", 0.4376, 0.2834, 0.9051], ["O", 0.3604, 0.4514, 0.7036], ["O", 0.0714, 0.9026, 0.6843], ["Ge", 0.9022, 0.3704, 0.1658], ["O", 0.286, 0.852, 0.7355], ["O", 0.6239, 0.7626, 0.8665], ["O", 0.2064, 0.0575, 0.1046], ["O", 0.3152, 0.9157, 0.3282], ["O", 0.5797, 0.986, 0.2354], ["O", 0.5028, 0.87, 0.6982], ["Zr", 0.907, 0.0762, 0.1875], ["Ge", 0.0866, 0.9376, 0.5462], ["O", 0.5983, 0.0665, 0.6139], ["O", 0.0952, 0.4247, 0.67], ["O", 0.5732, 0.7342, 0.0876], ["O", 0.7414, 0.6247, 0.7133], ["O", 0.7067, 0.366, 0.4247], ["O", 0.1551, 0.6831, 0.2662], ["O", 0.0031, 0.7487, 0.0283], ["Ge", 0.2936, 0.0301, 0.4148], ["Ge", 0.6268, 0.0449, 0.114], ["O", 0.1414, 0.9125, 0.9148], ["Ge", 0.4484, 0.5347, 0.7957], ["O", 0.8321, 0.2562, 0.6608], ["O", 0.9986, 0.0266, 0.0663], ["O", 0.1802, 0.324, 0.2935], ["O", 0.5554, 0.9307, 0.4476], ["O", 0.3996, 0.0998, 0.4769], ["O", 0.9935, 0.4449, 0.2466], ["O", 0.7643, 0.3315, 0.1896], ["O", 0.5321, 0.5484, 0.2272], ["O", 0.7657, 0.0654, 0.1188], ["Ge", 0.0716, 0.7898, 0.3302], ["Ge", 0.1542, 0.85, 0.7872], ["Ge", 0.5396, 0.0667, 0.4844], ["Ge", 0.7507, 0.7247, 0.8113], ["O", 0.7997, 0.772, 0.1405], ["O", 0.1798, 0.6287, 0.038], ["Ge", 0.8642, 0.7751, 0.016], ["Ge", 0.5537, 0.8215, 0.9781], ["O", 0.2087, 0.0086, 0.5262], ["Ge", 0.226, 0.9567, 0.2164], ["O", 0.6579, 0.2187, 0.8265], ["Ge", 0.2202, 0.3777, 0.7119], ["O", 0.4218, 0.8173, 0.9211], ["O", 0.1561, 0.2892, 0.0614], ["O", 0.418, 0.6612, 0.7425], ["Ge", 0.9759, 0.1577, 0.455], ["O", 0.9402, 0.7369, 0.3179], ["O", 0.2341, 0.0956, 0.2976], ["Ge", 0.8102, 0.9524, 0.828], ["O", 0.8224, 0.6721, 0.9245], ["O", 0.5774, 0.9573, 0.0122], ["O", 0.216, 0.3443, 0.8478], ["O", 0.673, 0.9851, 0.8144], ["O", 0.6002, 0.1729, 0.4151], ["O", 0.1256, 0.1346, 0.8941], ["O", 0.7986, 0.2613, 0.982], ["Ge", 0.4101, 0.7992, 0.7796], ["O", 0.9064, 0.4279, 0.5279], ["O", 0.9802, 0.0281, 0.519], ["O", 0.4716, 0.378, 0.4891], ["Ge", 0.4916, 0.6791, 0.1913], ["Ge", 0.6916, 0.2868, 0.0705], ["Ge", 0.578, 0.3149, 0.4067], ["O", 0.0679, 0.2526, 0.5139], ["O", 0.5792, 0.4821, 0.7895], ["O", 0.3869, 0.3892, 0.1119], ["Zr", 0.1331, 0.2088, 0.206], ["O", 0.8481, 0.2157, 0.4481], ["O", 0.8239, 0.8317, 0.7495], ["O", 0.1184, 0.4821, 0.4575], ["O", 0.8285, 0.9014, 0.9614], ["Ge", 0.5608, 0.9957, 0.7306]]}, "structure_after_r2scan": {"lattice_angstrom": [[12.361, 0.017, -0.309], [0.017, 12.133, -0.124], [-0.309, -0.124, 12.147]], "sites_fractional": [["O", 0.8647, 0.0653, 0.843], ["O", 0.6091, 0.4045, 0.038], ["O", 0.079, 0.9172, 0.2614], ["Ge", 0.0707, 0.6684, 0.9389], ["Ge", 0.4708, 0.4023, 0.9991], ["O", 0.9851, 0.3222, 0.8824], ["O", 0.9225, 0.4637, 0.057], ["Ge", 0.5242, 0.216, 0.8206], ["Ge", 0.83, 0.7933, 0.2738], ["O", 0.1118, 0.7279, 0.8194], ["Ge", 0.9231, 0.4544, 0.9147], ["O", 0.9965, 0.1382, 0.3], ["O", 0.2821, 0.277, 0.6176], ["Ge", 0.6032, 0.8857, 0.3205], ["Ge", 0.1184, 0.2782, 0.9326], ["Ge", 0.0396, 0.3926, 0.5306], ["Zr", 0.8206, 0.2251, 0.8259], ["O", 0.8082, 0.4282, 0.8257], ["Ge", 0.7078, 0.484, 0.7311], ["O", 0.5123, 0.2654, 0.6856], ["O", 0.2392, 0.8627, 0.1263], ["O", 0.5085, 0.3505, 0.2875], ["Ge", 0.4134, 0.3324, 0.6121], ["Ge", 0.2312, 0.7217, 0.1444], ["O", 0.9749, 0.2072, 0.1067], ["O", 0.47, 0.0828, 0.8072], ["O", 0.8587, 0.9272, 0.2447], ["Ge", 0.4298, 0.4617, 0.2399], ["O", 0.3135, 0.5147, 0.2957], ["Ge", 0.1136, 0.0266, 0.984], ["O", 0.4944, 0.8068, 0.2695], ["O", 0.7118, 0.7939, 0.3456], ["O", 0.4231, 0.5222, 0.9289], ["O", 0.598, 0.1855, 0.0927], ["O", 0.1112, 0.8209, 0.4734], ["Zr", 0.156, 0.4715, 0.2983], ["Ge", 0.7969, 0.3223, 0.542], ["O", 0.016, 0.55, 0.8744], ["O", 0.695, 0.4012, 0.6189], ["O", 0.3596, 0.669, 0.1353], ["O", 0.4428, 0.2912, 0.9072], ["O", 0.3603, 0.4458, 0.7061], ["O", 0.0714, 0.9176, 0.6861], ["Ge", 0.909, 0.3374, 0.1308], ["O", 0.2792, 0.8365, 0.7184], ["O", 0.6158, 0.7543, 0.8568], ["O", 0.1756, 0.0679, 0.1169], ["O", 0.3017, 0.9212, 0.34], ["O", 0.6263, 0.0048, 0.2472], ["O", 0.4924, 0.8761, 0.6865], ["Zr", 0.9225, 0.0463, 0.1616], ["Ge", 0.0922, 0.9456, 0.5481], ["O", 0.6052, 0.066, 0.6234], ["O", 0.1054, 0.4232, 0.6617], ["O", 0.5736, 0.7235, 0.0715], ["O", 0.7348, 0.622, 0.7038], ["O", 0.7064, 0.3659, 0.4253], ["O", 0.1545, 0.691, 0.2651], ["O", 0.99, 0.7517, 0.021], ["Ge", 0.2888, 0.0385, 0.4279], ["Ge", 0.6441, 0.0487, 0.1135], ["O", 0.1814, 0.928, 0.9087], ["Ge", 0.4518, 0.5374, 0.7928], ["O", 0.8302, 0.2475, 0.67], ["O", 0.9914, 0.983, 0.0295], ["O", 0.2141, 0.3253, 0.3039], ["O", 0.562, 0.9372, 0.4452], ["O", 0.4022, 0.1021, 0.4901], ["O", 0.022, 0.376, 0.2301], ["O", 0.7829, 0.3275, 0.1945], ["O", 0.5294, 0.5666, 0.2356], ["O", 0.7789, 0.076, 0.0928], ["Ge", 0.0735, 0.7932, 0.3352], ["Ge", 0.1593, 0.8566, 0.784], ["Ge", 0.5419, 0.0711, 0.4918], ["Ge", 0.7435, 0.7175, 0.811], ["O", 0.8062, 0.7133, 0.1529], ["O", 0.1727, 0.6375, 0.0379], ["Ge", 0.8499, 0.7485, 0.0261], ["Ge", 0.5566, 0.8227, 0.9703], ["O", 0.2095, 0.0244, 0.5406], ["Ge", 0.2106, 0.9668, 0.2271], ["O", 0.6625, 0.2171, 0.8452], ["Ge", 0.2247, 0.3684, 0.7136], ["O", 0.4246, 0.826, 0.9081], ["O", 0.1634, 0.3019, 0.0664], ["O", 0.4226, 0.6593, 0.7286], ["Ge", 0.9689, 0.1559, 0.4418], ["O", 0.9451, 0.7342, 0.3388], ["O", 0.2198, 0.1025, 0.3116], ["Ge", 0.7966, 0.945, 0.8587], ["O", 0.8079, 0.6497, 0.9248], ["O", 0.5693, 0.9548, 0.0294], ["O", 0.2147, 0.3404, 0.8503], ["O", 0.6595, 0.9726, 0.8323], ["O", 0.5928, 0.1797, 0.423], ["O", 0.1127, 0.1387, 0.8961], ["O", 0.8061, 0.2875, 0.9944], ["Ge", 0.4083, 0.7987, 0.7663], ["O", 0.904, 0.4216, 0.5401], ["O", 0.9823, 0.0238, 0.4995], ["O", 0.4673, 0.3791, 0.4954], ["Ge", 0.4926, 0.693, 0.1809], ["Ge", 0.6932, 0.2936, 0.079], ["Ge", 0.5745, 0.323, 0.4135], ["O", 0.0654, 0.2532, 0.4961], ["O", 0.5802, 0.4812, 0.7893], ["O", 0.3883, 0.4059, 0.1094], ["Zr", 0.1249, 0.2261, 0.2109], ["O", 0.8404, 0.2057, 0.4557], ["O", 0.8231, 0.8289, 0.7728], ["O", 0.1032, 0.4837, 0.4454], ["O", 0.7902, 0.8752, 0.9875], ["Ge", 0.5568, 0.9964, 0.734]]}, "run_times": ["r²SCAN and HSE06 on the channel in our DFT code, 2 runs (3 to 12 atoms): 24 to 45 s each on 16 vCPUs (AMD EPYC, Intel Xeon).", "melt, quench and vibrations of the glass with PET-MAD, 6 runs (114 atoms): 2,086 to 2,244 s each on 4 vCPUs (AMD EPYC).", "r²SCAN relaxation of the glass in our DFT code, 6 runs (114 atoms): 181 to 609 s each on 16 vCPUs (AMD EPYC, Intel Xeon).", "levels of the glass in our DFT code, once with HSE06 and twice with dielectric-dependent PBE0, 6 runs (114 atoms): 412 to 1,887 s each on 16 vCPUs (AMD EPYC, Intel Xeon).", "melt and quench of the film with PET-MAD, 16 runs (144 atoms): 1,118 to 3,330 s each on 4 vCPUs (AMD EPYC, Intel Xeon).", "relaxation of the sheet on the film with PET-MAD and D3, 16 runs (180 atoms): 287 to 1,591 s each on 4 vCPUs (AMD EPYC, Intel Xeon).", "r²SCAN+rVV10 relaxation of the stack in our DFT code, 16 runs (180 atoms): 99 to 253 s each on 16 vCPUs (AMD EPYC, Intel Xeon)."]}